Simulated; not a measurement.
{"series": "Ions by the loss of Me from GeMe(OH)ₙ, in the gas", "what_changes": "the number of OH ligands, n", "about": "These values are gathered from the members' own records, and the series may have further members that aren't given here. A pair of members is compared in the methods that have both. The methods disagree on it if two put it in opposite orders, each by more than any stated margin, and it's otherwise too close to tell if one is within that margin. Signs are counted likewise. A percentage is null where the mean size is within the margin. Agreement between methods doesn't show that they're right.", "quantities": [{"quantity": "the threshold at 0 K of dissociative attachment, with the electron on what is lost, in eV", "methods_and_checks": ["A threshold is the least energy that an electron has to bring for the parts at rest, with no barrier or resonance calculated, and a negative one means that the step gives out energy. Single points in PySCF, in a triple-zeta basis with diffuse functions (quadruple zeta for CCSD(T)), on ωB97X-D3(BJ) structures, with a shared spin–orbit shift and, unless the value is vertical, zero-point energy. A member may never have been made. Each ion has the lowest form that any start reached. Other isomers weren't searched for, and may lie lower. Thresholds of attachment aren't checked against measurements."], "members": [{"member": "e⁻ + GeMe → Ge + CH3⁻", "note": "One determinant may give only part of the spin–orbit lowering of the free Ge, so thresholds that produce it may be too high.", "ωB97M-V": 2.56, "PBE0-D3(BJ)": 2.67, "r²SCAN-D4": 2.63, "B2GP-PLYP-D3(BJ)": 2.61, "CCSD(T)": 2.51}, {"member": "e⁻ + GeMe(OH) → Ge(OH) + CH3⁻", "ωB97M-V": 2.73, "PBE0-D3(BJ)": 2.8, "r²SCAN-D4": 2.73, "B2GP-PLYP-D3(BJ)": 2.79, "CCSD(T)": 2.74}, {"member": "e⁻ + GeMe(OH)2 → Ge(OH)2 + CH3⁻", "ωB97M-V": 0.88, "PBE0-D3(BJ)": 1.14, "r²SCAN-D4": 1.11, "B2GP-PLYP-D3(BJ)": 1.01, "CCSD(T)": 0.91}, {"member": "e⁻ + GeMe(OH)3 → Ge(OH)3 + CH3⁻", "ωB97M-V": 3.42, "PBE0-D3(BJ)": 3.45, "r²SCAN-D4": 3.3, "B2GP-PLYP-D3(BJ)": 3.5, "CCSD(T)": 3.51}], "agreement": {"margin": 0.05, "all methods": {"on_each_member's_sign": {"agree": 4, "disagree": 0}, "on_each_pair's_order": {"agree": 6, "disagree": 0}}, "PBE0-D3(BJ) against ωB97M-V": {"on_each_member's_sign": {"agree": 4, "disagree": 0}, "on_each_pair's_order": {"agree": 6, "disagree": 0}, "mean_difference": 0.117, "mean_absolute_difference_as_percent_of_the_mean_size": 4.9, "mean_absolute_difference_in_changes_between_members_as_percent_of_their_mean_size": 9.4}, "r²SCAN-D4 against ωB97M-V": {"on_each_member's_sign": {"agree": 4, "disagree": 0}, "on_each_pair's_order": {"agree": 6, "disagree": 0}, "mean_difference": 0.045, "mean_absolute_difference_as_percent_of_the_mean_size": 4.4, "mean_absolute_difference_in_changes_between_members_as_percent_of_their_mean_size": 14.4}, "B2GP-PLYP-D3(BJ) against ωB97M-V": {"on_each_member's_sign": {"agree": 4, "disagree": 0}, "on_each_pair's_order": {"agree": 6, "disagree": 0}, "mean_difference": 0.08, "mean_absolute_difference_as_percent_of_the_mean_size": 3.3, "mean_absolute_difference_in_changes_between_members_as_percent_of_their_mean_size": 3.3}, "CCSD(T) against ωB97M-V": {"on_each_member's_sign": {"agree": 4, "disagree": 0}, "on_each_pair's_order": {"agree": 6, "disagree": 0}, "mean_difference": 0.02, "mean_absolute_difference_as_percent_of_the_mean_size": 1.9, "mean_absolute_difference_in_changes_between_members_as_percent_of_their_mean_size": 5.6}}}, {"quantity": "the threshold at 0 K of dissociative ionisation, in eV", "methods_and_checks": ["A threshold is the least energy that an electron has to bring for the parts at rest, with no barrier or resonance calculated, and a negative one means that the step gives out energy. Single points in PySCF, in a triple-zeta basis with diffuse functions (quadruple zeta for CCSD(T)), on ωB97X-D3(BJ) structures, with a shared spin–orbit shift and, unless the value is vertical, zero-point energy. A member may never have been made. Each ion has the lowest form that any start reached. Other isomers weren't searched for, and may lie lower. The check that follows covers only the members that are marked as within it. On 16 measured thresholds of dissociative ionisation (of halomethanes, three hydrides and three carbonyls), ωB97M-V is off by a mean of 0.25 eV (2.1%), which passes the limit of 3% that was set beforehand, as do its trends."], "members": [{"member": "e⁻ + GeMe → Ge⁺ + CH3 + 2 e⁻", "ωB97M-V": 10.27, "PBE0-D3(BJ)": 10.42, "r²SCAN-D4": 10.45, "B2GP-PLYP-D3(BJ)": 10.28, "CCSD(T)": 10.35}, {"member": "e⁻ + GeMe(OH) → Ge(OH)⁺ + CH3 + 2 e⁻", "ωB97M-V": 9.56, "PBE0-D3(BJ)": 9.64, "r²SCAN-D4": 9.57, "B2GP-PLYP-D3(BJ)": 9.55, "CCSD(T)": 9.66}, {"member": "e⁻ + GeMe(OH)2 → Ge(OH)2⁺ + CH3 + 2 e⁻", "ωB97M-V": 10.65, "PBE0-D3(BJ)": 10.64, "r²SCAN-D4": 10.5, "B2GP-PLYP-D3(BJ)": 10.64, "CCSD(T)": 10.75}, {"member": "e⁻ + GeMe(OH)3 → Ge(OH)3⁺ + CH3 + 2 e⁻", "ωB97M-V": 11.16, "PBE0-D3(BJ)": 11.09, "r²SCAN-D4": 10.96, "B2GP-PLYP-D3(BJ)": 11.1, "CCSD(T)": 11.18}], "agreement": {"margin": 0.05, "all methods": {"on_each_member's_sign": {"agree": 4, "disagree": 0}, "on_each_pair's_order": {"agree": 5, "disagree": 0, "too_close_to_tell": 1}}, "PBE0-D3(BJ) against ωB97M-V": {"on_each_member's_sign": {"agree": 4, "disagree": 0}, "on_each_pair's_order": {"agree": 6, "disagree": 0}, "mean_difference": 0.0375, "mean_absolute_difference_as_percent_of_the_mean_size": 0.7, "mean_absolute_difference_in_changes_between_members_as_percent_of_their_mean_size": 14.5}, "r²SCAN-D4 against ωB97M-V": {"on_each_member's_sign": {"agree": 4, "disagree": 0}, "on_each_pair's_order": {"agree": 5, "disagree": 0, "too_close_to_tell": 1}, "mean_difference": -0.04, "mean_absolute_difference_as_percent_of_the_mean_size": 1.3, "mean_absolute_difference_in_changes_between_members_as_percent_of_their_mean_size": 25.1}, "B2GP-PLYP-D3(BJ) against ωB97M-V": {"on_each_member's_sign": {"agree": 4, "disagree": 0}, "on_each_pair's_order": {"agree": 6, "disagree": 0}, "mean_difference": -0.0175, "mean_absolute_difference_as_percent_of_the_mean_size": 0.2, "mean_absolute_difference_in_changes_between_members_as_percent_of_their_mean_size": 4.1}, "CCSD(T) against ωB97M-V": {"on_each_member's_sign": {"agree": 4, "disagree": 0}, "on_each_pair's_order": {"agree": 6, "disagree": 0}, "mean_difference": 0.075, "mean_absolute_difference_as_percent_of_the_mean_size": 0.7, "mean_absolute_difference_in_changes_between_members_as_percent_of_their_mean_size": 5.0}}}, {"quantity": "the threshold at 0 K of dissociative attachment, with the electron on what remains, in eV", "methods_and_checks": ["A threshold is the least energy that an electron has to bring for the parts at rest, with no barrier or resonance calculated, and a negative one means that the step gives out energy. Single points in PySCF, in a triple-zeta basis with diffuse functions (quadruple zeta for CCSD(T)), on ωB97X-D3(BJ) structures, with a shared spin–orbit shift and, unless the value is vertical, zero-point energy. A member may never have been made. Each ion has the lowest form that any start reached. Other isomers weren't searched for, and may lie lower. Thresholds of attachment aren't checked against measurements."], "members": [{"member": "e⁻ + GeMe → Ge⁻ + CH3", "ωB97M-V": 1.45, "PBE0-D3(BJ)": 1.28, "r²SCAN-D4": 1.06, "B2GP-PLYP-D3(BJ)": 1.4, "CCSD(T)": 1.28}, {"member": "e⁻ + GeMe(OH) → Ge(OH)⁻ + CH3", "ωB97M-V": 2.25, "PBE0-D3(BJ)": 2.06, "r²SCAN-D4": 1.86, "B2GP-PLYP-D3(BJ)": 2.19, "CCSD(T)": 2.18}, {"member": "e⁻ + GeMe(OH)2 → Ge(OH)2⁻ + CH3", "ωB97M-V": 0.9, "PBE0-D3(BJ)": 0.92, "r²SCAN-D4": 0.8, "B2GP-PLYP-D3(BJ)": 0.92, "CCSD(T)": 0.91}, {"member": "e⁻ + GeMe(OH)3 → Ge(OH)3⁻ + CH3", "ωB97M-V": 0.93, "PBE0-D3(BJ)": 1.01, "r²SCAN-D4": 0.82, "B2GP-PLYP-D3(BJ)": 0.99, "CCSD(T)": 1.04}], "agreement": {"margin": 0.05, "all methods": {"on_each_member's_sign": {"agree": 4, "disagree": 0}, "on_each_pair's_order": {"agree": 5, "disagree": 0, "too_close_to_tell": 1}}, "PBE0-D3(BJ) against ωB97M-V": {"on_each_member's_sign": {"agree": 4, "disagree": 0}, "on_each_pair's_order": {"agree": 5, "disagree": 0, "too_close_to_tell": 1}, "mean_difference": -0.065, "mean_absolute_difference_as_percent_of_the_mean_size": 8.3, "mean_absolute_difference_in_changes_between_members_as_percent_of_their_mean_size": 21.9}, "r²SCAN-D4 against ωB97M-V": {"on_each_member's_sign": {"agree": 4, "disagree": 0}, "on_each_pair's_order": {"agree": 5, "disagree": 0, "too_close_to_tell": 1}, "mean_difference": -0.247, "mean_absolute_difference_as_percent_of_the_mean_size": 17.9, "mean_absolute_difference_in_changes_between_members_as_percent_of_their_mean_size": 25.2}, "B2GP-PLYP-D3(BJ) against ωB97M-V": {"on_each_member's_sign": {"agree": 4, "disagree": 0}, "on_each_pair's_order": {"agree": 5, "disagree": 0, "too_close_to_tell": 1}, "mean_difference": -0.0075, "mean_absolute_difference_as_percent_of_the_mean_size": 3.4, "mean_absolute_difference_in_changes_between_members_as_percent_of_their_mean_size": 9.4}, "CCSD(T) against ωB97M-V": {"on_each_member's_sign": {"agree": 4, "disagree": 0}, "on_each_pair's_order": {"agree": 5, "disagree": 0, "too_close_to_tell": 1}, "mean_difference": -0.03, "mean_absolute_difference_as_percent_of_the_mean_size": 6.5, "mean_absolute_difference_in_changes_between_members_as_percent_of_their_mean_size": 20.1}}}]}